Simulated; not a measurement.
{"formula": "LiBr", "space_group": "Fm-3m", "property": "the electronic permittivity and Born charges in a chosen functional, on the same structure", "method": {"name": "the electrons' response, starting from the crystal as relaxed in r²SCAN", "program": "our DFT code", "settings": {"functional": "pbesol"}, "run_in": "PBEsol", "as_run": ["Our DFT code calculated the response to a field by perturbation theory in PBEsol, on the structure from r²SCAN."], "by_quantity": ["birefringence: PBEsol, on the structure from r²SCAN, of the electrons alone, at long wavelengths; in size", "electronic permittivity: PBEsol, on the structure from r²SCAN", "refractive index: PBEsol, on the structure from r²SCAN, of the electrons alone, at long wavelengths"], "in_general": "Perturbation theory in the chosen functional, with no U, gives the electrons' response to a uniform field, with local fields and exchange and correlation. The structure and magnetic order stay the ground state's, so a difference between functionals is the electrons' alone. Against about 20 crystals' measurements, the mean permittivity in PBEsol was typically 10% high, in r²SCAN 4% high and in HSE06 2% off, more at narrow gaps. Our DFT code, or in a repeat VASP, gives the permittivity and the Born charges, and our own scripts impose the crystal's symmetry and the charges' sum rule, and take square roots for the indices."}, "notes": ["Our DFT code calculated the response to a field by perturbation theory in PBEsol, on the structure from r²SCAN."], "structure": {"cell": {"a": 5.481}, "sites": [["Li", "4a", 0, 0, 0], ["Br", "4b", 0.5, 0.5, 0.5]], "relaxed_in": "r²SCAN", "starting_structure": "a measured one from the Crystallography Open Database"}, "values": {"electronic_permittivity_in_PBEsol": 3.5, "refractive_index_in_PBEsol": 1.87, "birefringence_in_PBEsol": 0}, "notes_on_the_results": {"notes": ["Electronic permittivity ε∞, with the ions held: 3.50. Well below the gap and above the vibrations, the mean gives a refractive index of 1.870.", "Born charges in e, as means over directions: Li +1.23, Br −1.23."]}, "run_times": {"this_calculation": ["Our DFT code, PBEsol single point (2 atoms, 6×6×6 k-mesh): 1 s on 4 vCPUs (Intel Xeon).", "Our DFT code, PBEsol DFPT permittivity and Born charges with their ground state (2 atoms, 6×6×6 k-mesh, 6×6×6 k-mesh for the field's response in a reduced basis): 3 s on 4 vCPUs (Intel Xeon).", "Together these used 16 vCPU-seconds."]}}